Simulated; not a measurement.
{"formula": "PtS", "space_group": "P4_2/mmc", "property": "point defect", "of": {"defect": "interstitial Li"}, "method": {"name": "r²SCAN supercell at one k-point, searched from several starting structures in PBEsol, corrected for its size, and set against HSE06's band edges", "program": "VASP 6.6.1, with our DFT code for the band edges and the permittivity, and pydefect 0.10.1 for the correction", "known_error": "This sort of defect wasn't checked systematically, but donors' levels deeper than 0.1 eV were 0.4 eV from measured ones on average, and anion vacancies' 0.6 eV; formation energies were 0.5 eV off for Schottky and Frenkel pairs, nearly all in halides, and a like calculation of neutral oxygen vacancies was 0.8 eV off."}, "notes": ["This method can miss carriers that trap themselves on low-spin Co in its oxides, so it may miss one on Pt here, and a shallow level may in truth be deep.", "Only the nearest neighbours are listed, so longer bonds may be left out."], "caution": "The crystal's structure or ground state is in some doubt; see the notes after the results.", "structure": {"cell": {"a": 3.495, "c": 6.112}, "sites": [["Pt", "2c", 0, 0.5, 0], ["S", "2e", 0, 0, 0.25]], "relaxed_in": "r²SCAN", "starting_structure": "a measured one from the Crystallography Open Database"}, "values": {"host_band_gap_eV": 1.66, "stable_charges": [1, 0], "transition_levels": [{"charges": "+1/0", "above_valence_band_eV": 1.63, "below_conduction_band_eV": 0.02, "kind": "shallow donor"}], "formation_energy_with_fermi_level_at_valence_band_top_eV": {"+1": -0.34, "0": 1.3}, "formation_energy_with_fermi_level_in_mid_gap_eV": 0.49, "growth_for_these_energies": {"favours_the_defect": "most", "chemical_potentials_from_elements_at_0_K_eV": {"Li": -1.75}, "in_equilibrium_with": ["solid LiPt₇ from the Materials Project", "solid Li₂S from the Materials Project"]}}, "ground_state": {"method": "r²SCAN", "program": "our DFT code", "energy_above_hull_meV_per_atom": 0, "magnetic_order": "none"}, "notes_on_the_results": {"notes": ["Charges from +1 to −1 were calculated, in a supercell of 48 atoms whose images lie 9.9 Å apart. There, at one k-point, VASP relaxed five defect structures with PBEsol, and then, with r²SCAN, the best at each charge that the defect held. A relaxation stops, often at its first step in the second functional, once it is predicted to gain under 4 meV more in the first or 8 meV in the second, and that gain is counted. One that runs out of steps may have up to 50 meV left. The size correction (after Kumagai and Oba) uses a static permittivity of 12.3 to 16.5 by axis.", "Aligned by the mean electrostatic potential, HSE06's valence-band top lies 0.54 eV below r²SCAN's, and its conduction-band bottom 0.42 eV above r²SCAN's, whose gap is 0.70 eV with the supercell's settings. These values leave out spin–orbit coupling, which narrows the ground state's gap by 0.09 eV. Unless it is said below, a deep level stays put while those edges move, so its depth changes by that edge's shift.", "The level (+1/0) is shallow: no deeper state of its electron was found by a search that began in PBEsol, and a hydrogen-like model with a calculated band mass of 0.32 free-electron masses binds it by roughly 0.024 eV.", "At a charge of +1, it has 4 Pt at 2.42 Å and 4 S at 2.53 Å.", "With the Fermi level less than 0.34 eV above the valence-band top its energy is below zero, so it would form until it had pushed the Fermi level back.", "The remaining notes are on the crystal's structure and ground state.", "Learned potentials relaxed some other structures of this formula and put them higher, and DFT didn't calculate them, so one may still be lower.", "At its size, the gap in r²SCAN is typically 20 to 40% too narrow, by our tests, and can be under half the real one."]}, "run_times": {"this_property": ["Our DFT code, r²SCAN single point (4 atoms, 128 k-points): 1 s on 4 vCPUs (AMD EPYC).", "Our DFT code, HSE06 single point with band energies (4 atoms, 216 k-points, bands at 2 k-points): 30 s on 16 vCPUs (AMD EPYC).", "Our DFT code, r²SCAN single point with band energies (4 atoms, 405 k-points, bands at 4 k-points): 3 s on 4 vCPUs (AMD EPYC).", "Our DFT code, r²SCAN DFPT Γ-point phonons, permittivity and Born charges with their ground state (4 atoms, 486 k-points, 800-point k-mesh for the field's response in a reduced basis): 63 s on 16 vCPUs (AMD EPYC).", "pydefect, finite-size charge corrections, 5 runs: 2 s each on 4 vCPUs (Intel Xeon), summing to 10 s.", "Its runs, timed or not, include those on the perfect crystal, and any on an element, but not those behind its hull of competing phases."]}}